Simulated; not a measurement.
{"formula": "ScSbTe3", "space_group": "Pnma", "property": "point defect", "of": {"defect": "Cr on Sc's site"}, "method": {"name": "r²SCAN+rVV10 supercell at one k-point, searched from several starting structures in PBEsol, corrected for its size, and set against HSE06's band edges", "program": "VASP 6.6.1, with our DFT code for the band edges and the permittivity, and pydefect 0.10.1 for the correction", "known_error": "Twenty-nine levels of Ti to Cu, nearly all in tetrahedral semiconductors, were 0.2 eV from measured ones on average, but both in gaps of over 3.5 eV were 0.8 too high; formation energies were 0.5 eV off for Schottky and Frenkel pairs, nearly all in halides, and a like calculation of neutral oxygen vacancies was 0.8 eV off."}, "notes": ["Charges from +3 to −1 were calculated, in a supercell of 60 atoms whose images lie 10.5 Å apart. There, at one mean-value k-point, away from Γ, VASP relaxed 28 defect structures with PBEsol, and then, with r²SCAN+rVV10, the best at each charge that the defect held. A relaxation stops, often at its first step in the second functional, once it is predicted to gain under 4 meV more in the first or 8 meV in the second, and that gain is counted. One that runs out of steps may have up to 50 meV left. The size correction (after Kumagai and Oba) uses a static permittivity of 19 to 35 by axis.", "Where Cr has a partly filled d or f shell, its levels are less sure, since r²SCAN misplaces such a shell.", "The remaining notes are on the crystal's structure and ground state.", "Without spin–orbit coupling, a narrow gap in r²SCAN+rVV10 of a compound of Sb, Te, Hg or Tl can be too wide as well as too narrow.", "With spin–orbit coupling a gap in r²SCAN+rVV10 is usually too narrow, so it needn't be nearer the real one than the gap without."], "caution": "Some of these results are doubtful; see the notes after them.", "structure": {"cell": {"a": 10.54, "b": 4.187, "c": 14.708}, "sites": [["Sc", "4c", 0.1518, 0.25, 0.0357], ["Sb", "4c", 0.047, 0.25, 0.6447], ["Te", "4c", 0.1666, 0.25, 0.4688], ["Te", "4c", 0.2885, 0.25, 0.2102], ["Te", "4c", 0.4944, 0.25, 0.6212]], "relaxed_in": "r²SCAN+rVV10", "starting_structure": "a calculated one from the Alexandria database"}, "values": {"host_band_gap_eV": 1.15, "stable_charges": [0, -1], "transition_levels": [{"charges": "0/-1", "above_valence_band_eV": 0.99, "below_conduction_band_eV": 0.16}], "formation_energy_with_fermi_level_at_valence_band_top_eV": {"0": 0.15, "-1": 1.14}, "formation_energy_with_fermi_level_in_mid_gap_eV": 0.15, "growth_for_these_energies": {"favours_the_defect": "most", "chemical_potentials_from_elements_at_0_K_eV": {"Cr": -0.94, "Sc": -3.41}, "in_equilibrium_with": ["the phases into which the crystal would decompose, in its place", "solid Sc₂Te₃ from the Materials Project", "solid Cr₂Te₃ from the Materials Project"]}, "unpaired_electrons": {"0": 3, "-1": 4}, "capture_of_a_carrier": {"charge_before": -1, "captures": "hole", "zero_phonon_line_eV": 0.99, "relaxation_energy_eV": 0.25, "mean_phonon_energy_meV": 12, "huang_rhys_factor": 20.2, "classical_barrier_to_nonradiative_capture_eV": 0.56, "emission_peak_if_radiative_eV": 0.74, "emission_width_at_300_K_eV": 0.27}}, "ground_state": {"method": "r²SCAN+rVV10", "program": "our DFT code", "energy_above_hull_meV_per_atom": 21, "magnetic_order": "none"}, "notes_on_the_results": {"notes": ["Aligned by the mean electrostatic potential, HSE06's valence-band top lies 0.16 eV below r²SCAN+rVV10's, and its conduction-band bottom 0.17 eV above r²SCAN+rVV10's, whose gap is 0.83 eV with the supercell's settings. These values leave out spin–orbit coupling, which narrows the ground state's gap by 0.16 eV. Unless it is said below, a deep level stays put while those edges move, so its depth changes by that edge's shift.", "At a charge of 0, with three unpaired electrons and 87% of the atoms' spin on one Cr, it has 6 Te at 2.75 to 2.86 Å, where Sc had 6 Te at 2.84 to 3.00 Å. At a charge of −1, with four unpaired electrons and 87% of the atoms' spin on one Cr, it has 6 Te at 2.77 to 3.12 Å, where Sc had 6 Te at 2.84 to 3.00 Å.", "These energies put the crystal 21 meV per atom above its competing phases of other formulas, which is within the functional's error, so it is taken as level with them, which narrows the chemical potentials' range or fixes them.", "At a charge of −1 the defect can capture a hole from the valence-band top, which frees 0.99 eV. The atoms then move, by 4.8 amu^½ Å in mass-weighted distance, and give 0.25 eV to phonons, so the emission peaks at 0.74 eV. Of that relaxation, 0.05 eV is the correction for the cell's size, mostly for the ions' polarisation beyond it. The motion and its forces are only those within the cell. By the forces that set off that motion, the phonons' mean energy is 12 meV, and so the Huang–Rhys factor is 20. That makes the band 0.13 eV wide at half its height in the cold, and 0.27 eV at 300 K. The two states' parabolas cross 0.56 eV up, which is the classical barrier to capture without light. Any error in HSE06's gap passes into these energies. Stiff modes rule the phonons' mean energy, so the Huang–Rhys factor is a lower bound. This isn't the light of a transition within Cr's own d or f shells, which wasn't calculated. In our tests in GaN, this method's emission peaks were 0.15 to 0.9 eV too low.", "With the Fermi level at the valence-band top, the formation energy is 2.20 eV at a charge of +3. By these runs that charge is never stable, and in a larger cell the defect may not keep it.", "With the Fermi level less than 0.02 eV below the conduction-band bottom its energy is below zero, so it would form until it had pushed the Fermi level back.", "The level (0/−1) lies inside r²SCAN's own conduction band, and would leave the gap if it moved with that edge to HSE06's. Only the nearest neighbours are listed, so longer bonds may be left out.", "The remaining notes are on the crystal's structure and ground state.", "The ground state's band edges weren't searched for again with spin–orbit coupling, so its gap with that may be too wide."]}, "run_times": {"this_property": ["Our DFT code, r²SCAN single point, 2 runs (20 atoms): 11 s (16 k-points) and 35 s (60 k-points) on 4 vCPUs.", "Our DFT code, r²SCAN single point with band energies, 2 runs (20 atoms, 48 k-points): 9 s (bands at 12 k-points) and 27 s (bands at 75 k-points) on 16 vCPUs (AMD EPYC).", "Our DFT code, r²SCAN single point with band energies (20 atoms, 32 k-points, bands at 4 k-points): 28 s on 4 vCPUs (Intel Xeon 6975P-C).", "Our DFT code, HSE06 single point with band energies (20 atoms, 24 k-points, bands at 5 k-points): 6.2 min on 32 vCPUs (AMD EPYC).", "Our DFT code, r²SCAN DFPT Γ-point phonons, permittivity and Born charges with their ground state (20 atoms, 48 k-points, 180-point k-mesh for the density and further k-points of its own for the field's response): 19 s on one H100 GPU.", "Our DFT code, r²SCAN DFPT Γ-point phonons with their ground state (20 atoms, 144 k-points): 6.0 min on 16 vCPUs (AMD EPYC).", "pydefect, finite-size charge corrections, 29 runs: 2 to 4 s each on 4 vCPUs, summing to 82 s.", "Its runs, timed or not, include those on the perfect crystal, and any on an element, but not those behind its hull of competing phases."]}}